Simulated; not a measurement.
{"formula": "Hg5Se4S", "space_group": "R3m", "property": "phonon spectrum", "method": {"name": "harmonic phonons by finite displacements in r²SCAN+rVV10", "program": "Our DFT code for the forces and phonopy 4.13 for the interpolation, with our own scripts for the force constants and sums", "known_error": "In our tests of r²SCAN, 11 of 136 crystals with a measured structure had an imaginary mode, and in 7 crystals whose lowest mode was at 20i to 73i cm⁻¹, VASP's lay within 9 cm⁻¹ of it."}, "notes": ["The electrons are smeared by 0.15 eV, which weakens any anomaly that comes from the Fermi surface.", "The zone's boundary is listed only where a wave doubles the cell.", "The k-points can move a metal's low modes far: in our tests a denser mesh raised one by half in one metal, and made a large imaginary one real in another.", "A negative frequency is an imaginary one.", "Wavevectors q are in the reciprocal axes of the conventional cell.", "The values leave out spin–orbit coupling."], "caution": "Some of these results are doubtful; see the notes after them.", "values": {"has_imaginary_modes": null, "highest_frequency_cm-1": 257, "optical_frequencies_at_gamma_cm-1": [15, 15, 16, 16, 16, 16, 18, 18, 55, 57, 83, 85, 125, 125, 127, 135, 135, 139, 139, 147, 147, 170, 174, 179, 179, 180, 251], "frequencies_at_zone_boundary_cm-1": {"q = (0, 1/2, 1)": [-4, 4, 11, 14, 16, 21, 21, 21, 24, 27, 84, 84, 89, 90, 97, 151, 155, 155, 158, 164, 166, 168, 169, 174, 179, 181, 182, 223, 242, 257], "q = (1/2, 0, 1/2)": [-1, 9, 11, 15, 16, 16, 17, 21, 27, 28, 84, 85, 86, 94, 95, 150, 151, 157, 162, 162, 165, 168, 170, 175, 178, 181, 182, 223, 242, 257], "q = (0, 0, 3/2)": [10, 10, 10, 10, 16, 16, 16, 16, 19, 19, 29, 31, 73, 75, 87, 127, 127, 130, 130, 142, 142, 146, 146, 162, 165, 175, 180, 180, 180, 255]}, "dispersion_cm-1": {"(ζ, 0, 0)": {"ζ = 0": [0, 0, 0, 15, 15, 16, 16, 16, 16, 18, 18, 55, 57, 83, 85, 125, 125, 127, 135, 135, 139, 139, 147, 147, 170, 174, 179, 179, 180, 251], "ζ = 1/4*": [-12, 5, 9, 15, 16, 17, 21, 32, 35, 43, 60, 70, 75, 83, 87, 140, 141, 144, 153, 153, 155, 157, 158, 161, 166, 171, 179, 202, 220, 247], "ζ = 3/4*": [-10, -3, 11, 15, 16, 20, 21, 24, 39, 43, 63, 67, 78, 81, 88, 140, 145, 149, 152, 155, 157, 157, 158, 161, 165, 172, 179, 202, 219, 249], "ζ = 3/2": [-4, 4, 11, 14, 16, 21, 21, 21, 24, 27, 84, 84, 89, 90, 97, 151, 155, 155, 158, 164, 166, 168, 169, 174, 179, 181, 182, 223, 242, 257]}, "(ζ, ζ, 0)": {"ζ = 0": [0, 0, 0, 15, 15, 16, 16, 16, 16, 18, 18, 55, 57, 83, 85, 125, 125, 127, 135, 135, 139, 139, 147, 147, 170, 174, 179, 179, 180, 251], "ζ = 1/3": [14, 15, 17, 20, 20, 26, 26, 27, 29, 30, 86, 88, 88, 88, 89, 160, 162, 163, 165, 167, 168, 168, 169, 180, 181, 182, 183, 243, 243, 256], "ζ = 1/2": [-4, 4, 11, 14, 16, 21, 21, 21, 24, 27, 84, 84, 89, 90, 97, 151, 155, 155, 158, 164, 166, 168, 169, 174, 179, 181, 182, 223, 242, 257]}, "(0, 0, ζ)": {"ζ = 0": [0, 0, 0, 15, 15, 16, 16, 16, 16, 18, 18, 55, 57, 83, 85, 125, 125, 127, 135, 135, 139, 139, 147, 147, 170, 174, 179, 179, 180, 251], "ζ = 3/4*": [5, 5, 13, 13, 16, 16, 16, 16, 16, 18, 18, 43, 66, 80, 86, 126, 126, 133, 133, 141, 141, 141, 147, 147, 171, 175, 179, 179, 180, 253], "ζ = 3/2": [10, 10, 10, 10, 16, 16, 16, 16, 19, 19, 29, 31, 73, 75, 87, 127, 127, 130, 130, 142, 142, 146, 146, 162, 165, 175, 180, 180, 180, 255]}}, "density_of_states": {"bin_width_cm-1": 20, "percent_of_modes": [13, 12, 5, 4, 11, 0, 2, 15, 22, 2, 2, 2, 5], "percent_imaginary": 5.3}, "mean_frequency_cm-1": null, "zero_point_energy_meV_per_atom": null, "vibrational_entropy_J_per_K_mol_atoms": null, "isochoric_heat_capacity_J_per_K_mol_atoms": null}, "structure": {"cell": {"a": 4.307, "c": 52.844}, "sites": [["Hg", "3a", 0, 0, 0], ["Hg", "3a", 0, 0, 0.1977], ["Hg", "3a", 0, 0, 0.3956], ["Hg", "3a", 0, 0, 0.5987], ["Hg", "3a", 0, 0, 0.7966], ["Se", "3a", 0, 0, 0.1475], ["Se", "3a", 0, 0, 0.5485], ["Se", "3a", 0, 0, 0.7464], ["Se", "3a", 0, 0, 0.9495], ["S", "3a", 0, 0, 0.3473]], "relaxed_in": "r²SCAN+rVV10", "starting_structure": "a calculated one from the Alexandria database"}, "ground_state": {"method": "r²SCAN+rVV10", "program": "our DFT code", "energy_above_hull_meV_per_atom": 32, "magnetic_order": "none"}, "notes_on_the_results": {"notes": ["The force constants are from frozen waves at 4 distinct wavevectors, on a superlattice that is at least 8 Å across. One 10.5 Å across wasn't run, since it might have passed our limits on one calculation's memory, time or number of runs. The softest waves were calculated again with more k-points. One more wave was calculated, where the interpolation was imaginary.", "It isn't settled whether any mode is imaginary. The lowest calculated mode is 4i cm⁻¹ at q = (0, 1/2, 1). That mode's stiffness is within the calculation's noise of zero. It has 86% of its kinetic energy on Hg and 14% on Se, and moves the atoms mostly perpendicular to c. Hg moves furthest.", "The sums over the modes don't count as values, since they need every mode to be real, which is in doubt. With every imaginary mode, which is 5.3% of all, taken as a real one of the same size, the sums over the zone give a mean frequency of 109 cm⁻¹, a zero-point energy of 20.2 meV per atom, and at 298 K an entropy of 51.9 and a heat capacity of 24.1 J/(K·mol of atoms). The lowest gap in the spectrum runs from 97 to 125 cm⁻¹.", "It's calculated as a metal, without LO–TO splitting, so if the real crystal has a gap, the top of each band of modes may be too low.", "The dispersion's lines are in the reciprocal axes of the conventional cell, and run from Γ up to the wave that doubles the primitive cell. A point with * is interpolated, which is least sure for the lowest branches, and can make a real mode imaginary. On a superlattice under 10 Å across, a low mode with * can be off by half or more, as one was in our test of HfVGe. A mode with * that lies below the lowest calculated one may be the interpolation's own error. Here the interpolation may well make the lowest modes too soft.", "The remaining notes are on the crystal's structure and ground state.", "The ground state's bands, in r²SCAN+rVV10, touch or overlap only slightly, and that functional can close a real gap."]}, "run_times": {"this_property": ["Our DFT code, r²SCAN+rVV10 single point, 92 runs: from 16 s (10 atoms, 392 k-points) to 4.1 min (20 atoms, 484 k-points) on 16 vCPUs, summing to 2.4 h.", "phonopy, phonon spectrum and thermal properties from given force constants (10 atoms): 2 s on 4 vCPUs (AMD EPYC).", "Our DFT code, r²SCAN+rVV10 single point (10 atoms, 240 k-points): 2.7 min on 4 vCPUs (AMD EPYC).", "Our DFT code, r²SCAN+rVV10 single point, 30 runs (30 atoms, 80 k-points): 1.9 to 3.9 min each on 16 vCPUs (AMD EPYC), summing to 77 min.", "phonopy, phonon density of states from given force constants (10 atoms): 2 s on 4 vCPUs (AMD EPYC).", "phonopy, phonon dispersion from given force constants (10 atoms): 2 s on 4 vCPUs (AMD EPYC).", "Together these used 60 vCPU-hours."]}}